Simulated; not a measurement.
{"film": "amorphous Al₂SiO₅", "gas": "N₂", "method": "Plane-wave PAW DFT in VASP 6.6.1, at Γ, in fixed periodic cells with one neutral molecule or atom of the gas. The learned potential PET-MAD-S 1.6, with D3, proposed the sites and paths, and chose the optimiser's steps. Any structure here was then relaxed on r²SCAN+rVV10's own forces, with a cutoff of 400 eV and VASP's standard PAW datasets for most non-metals. Those settings also gave the vibrations, and leave multiple bonds such as N₂'s about 1% too long. Energies are single points at those structures, with more accurate datasets and a cutoff of 600 eV, in r²SCAN+rVV10, rev-vdW-DF2, PBE0-D3(BJ) and r²SCAN. The last lacks long-range dispersion, and any of them may prefer another site or path than the first's. Spin is assumed to be absent. Energies have no zero-point or thermal term, unless they say so.", "cells": "The film is modelled by 6 periodic cells, with no surface, which were chosen from 8 for a low energy, a wide gap and few dangling bonds. First the learned potential PET-MAD-S 1.6 quenched them from the melt at a median of about 70 K/ps, with springs to keep hot anions from pairing. r²SCAN, in an earlier build of our DFT code, then aged each by keeping whichever of over 100 local disturbances lowered it, and r²SCAN+rVV10 relaxed it to zero stress. This case tried 5 of them, with their atoms relaxed again in VASP.", "check_against_measurements": "This case has no verdict of its own. r²SCAN+rVV10's medians, with zero-point energy, were compared with measurements by marks that were set beforehand. For He, Ne, H₂, O₂, Ar and N₂ in plain, melt-quenched amorphous SiO₂ they're 0.07 eV from silica glass's heats of solution on average, and five bind too strongly. That passes the mark of 0.1 eV, but is 64% of their mean size, so it shows little more than that they're small. SiO₂ of ordinary density that was built by bond switching does the same.", "known_errors": "These are in r²SCAN+rVV10, with percentages of the values' mean size. A case's cells scatter by 0.12 eV (33%) on average, as a standard deviation, so a median of five is itself rough. In cells of 22 films, nearly all of light elements, eight k-points, relaxing at the final settings, or single points in a second code (our DFT code) each moved the value by at most 0.006 eV (under 2%) on average, as did eight copies of the cell with one molecule, in the learned potential. A harder search from another seed found a site more than 0.05 eV lower in 1 of 30 cells, by 0.38 eV (57% of that one).", "film_alone": {"atoms_in_a_cell": {"Al": 28, "O": 70, "Si": 14}, "density_g_per_cm3": 2.81, "median_gap_at_Γ_eV": {"r²SCAN+rVV10": 4.51, "rev-vdW-DF2": 3.9, "PBE0-D3(BJ)": 6.47, "r²SCAN": 4.6}}, "definitions": "A cell's energy of solution is that of moving one molecule or atom from the vacuum to the lowest site found in that cell, and is negative where it binds. The gas has to stay whole, with no new covalent bond, though it may bind to a metal's ion, and H₂O, NH₃, HF and H₂ to any cation. The potential relaxed it from dozens of starts in each cell, and r²SCAN+rVV10 from the lowest few of those. A real film also has rare sites that cells so small lack, which could hold the first of a gas more tightly. The gas's vibrations are harmonic, with the film held. One whose force constant is negative or under 0.05 eV/Å² is listed as soft, and is raised to that wherever it's used. The film's strain energy is that of its atoms as they stand, with the gas taken away, minus the relaxed film's. Two of the film's atoms count as bonded up to 0.33 Å beyond their covalent radii's sum, but not a metal to a metal, Si or Ge, nor two cations that only share an edge. A bond is listed as broken or made only if their distance also changes by more than 0.5 Å.", "cells_with_a_value": 5, "free_gas_in_r²SCAN+rVV10": {"bonds_Å": [1.111], "wavenumbers_per_cm": [2500]}, "median_energy_of_solution_eV": {"r²SCAN+rVV10": 0.1, "rev-vdW-DF2": 0.22, "PBE0-D3(BJ)": 0.19, "r²SCAN": 0.4}, "methods_with_dispersion_agree": {"on_the_sign": true, "spread_eV": 0.12, "as_a_percent_of_r²SCAN+rVV10's": 120}, "r²SCAN+rVV10's_median_with_the_gas's_zero-point_energy_eV": 0.16, "by_cell": {"cell 1": {"energy_above_the_free_gas_eV": {"r²SCAN+rVV10": 0.76, "rev-vdW-DF2": 0.81, "PBE0-D3(BJ)": 0.84, "r²SCAN": 1.11}, "r²SCAN+rVV10": {"zero-point_energy_above_the_free_gas's_eV": 0.06, "gas's_wavenumbers_per_cm": [100, 180, 210, 280, 320, 2460], "gas's_bonds_Å": [1.114], "nearest_contacts_Å": "N···O 2.48, N···O 2.57, N···O 2.65, N···O 2.66, N···O 2.71, N···O 2.76", "gas's_Bader_charge": -0.09, "from_its_centre_to_the_untouched_film's_nearest_atom_Å": 2.48, "film's_largest_move_Å": "O 0.33", "film's_strain_energy_eV": 0.23, "film's_bonds_changed": "none", "gas's_atoms_from_its_centre_Å": "N -0.36 0.42 -0.09; N 0.36 -0.42 0.09", "film's_atoms_within_4_Å_of_that_centre": "O -0.44 -2.53 -0.94; O -0.10 -0.31 -2.74; O 1.66 1.91 1.21; O 1.62 -0.55 2.32; O -0.78 1.32 2.44; O 0.90 2.38 -1.38; Al -1.18 -1.56 -2.20; O -2.91 0.45 0.59; O 2.85 0.78 -0.80; Al 0.08 1.45 -2.71; Si 2.15 2.18 -0.34; Al -2.25 0.25 2.15; O -2.71 -0.98 -1.57; O -1.22 -1.10 2.87; Al 0.21 0.11 3.34; Al 0.14 2.80 1.97; Al 1.05 -3.29 -0.13; O 0.55 -2.93 1.76; Si 1.97 -2.15 2.03; O 2.61 -2.47 0.56; O -1.32 2.39 -2.48; Si -3.59 0.26 -0.83; Al 2.70 0.97 2.48; Al -0.66 3.58 -1.18; O -0.14 3.86 0.55"}}, "cell 2": {"energy_above_the_free_gas_eV": {"r²SCAN+rVV10": 0.07, "rev-vdW-DF2": 0.2, "PBE0-D3(BJ)": 0.13, "r²SCAN": 0.4}, "r²SCAN+rVV10": {"zero-point_energy_above_the_free_gas's_eV": 0.05, "gas's_wavenumbers_per_cm": [90, 120, 130, 210, 240, 2480], "gas's_bonds_Å": [1.113], "nearest_contacts_Å": "N···O 2.67, N···O 2.67, N···O 2.80, N···Al 2.87, N···O 2.92, N···O 2.92", "gas's_Bader_charge": -0.04, "from_its_centre_to_the_untouched_film's_nearest_atom_Å": 2.6, "film's_largest_move_Å": "O 0.15", "film's_strain_energy_eV": 0.09, "film's_bonds_changed": "none", "gas's_atoms_from_its_centre_Å": "N 0.12 -0.23 0.49; N -0.12 0.23 -0.49", "film's_atoms_within_4_Å_of_that_centre": "O -2.69 0.33 0.21; O 2.59 -0.93 -0.23; Al 2.74 0.77 -0.10; O -2.27 -1.58 -1.24; O 2.34 1.37 1.52; O -1.67 -2.04 1.66; O 2.16 1.94 -1.30; O 0.74 3.09 0.46; O -0.04 -1.97 -2.66; Al -1.85 -2.81 0.04; Si -3.06 0.01 -1.38; Si 1.23 2.53 1.95; O -0.16 2.13 2.68; O 2.01 -0.22 -3.00; Al 1.60 1.45 -2.93; O -0.08 -0.43 3.63; O -0.40 -3.64 -0.38; O -2.34 0.59 2.83; O -0.05 1.73 -3.33; Si -3.39 0.33 1.65; Al -1.70 -1.65 -2.97; O -2.38 0.04 -2.96; O -1.34 3.21 -1.59; Al -0.89 -1.89 3.22; Si 3.10 -2.33 0.29"}}, "cell 3": {"energy_above_the_free_gas_eV": {"r²SCAN+rVV10": -0.38, "rev-vdW-DF2": -0.3, "PBE0-D3(BJ)": -0.32, "r²SCAN": -0.09}, "r²SCAN+rVV10": {"zero-point_energy_above_the_free_gas's_eV": 0.05, "gas's_wavenumbers_per_cm": [70, 100, 150, 240, 260, 2490], "gas's_bonds_Å": [1.111], "nearest_contacts_Å": "N···Al 2.34, N···O 2.68, N···O 2.73, N···O 2.83, N···O 2.93, N···O 3.10", "gas's_Bader_charge": -0.04, "from_its_centre_to_the_untouched_film's_nearest_atom_Å": 2.71, "film's_largest_move_Å": "Al 0.09", "film's_strain_energy_eV": 0.1, "film's_bonds_changed": "none", "gas's_atoms_from_its_centre_Å": "N -0.12 0.54 0.02; N 0.12 -0.54 -0.02", "film's_atoms_within_4_Å_of_that_centre": "O 2.31 0.48 1.46; Al -0.02 -2.87 -0.24; O -1.67 -2.41 0.67; O -0.67 -2.36 -1.89; O 0.74 -0.59 -3.09; O -2.17 -0.16 2.45; O 1.71 -2.57 -1.42; O -2.63 1.79 -1.31; Al -1.79 -1.84 2.44; Si 0.80 -2.16 -2.73; O 2.93 1.93 -0.79; Si 3.41 1.14 0.49; O 0.95 -3.38 1.19; O -2.35 -0.61 -2.83; Al -3.34 0.34 -1.81; Al -2.83 1.46 2.27; O -3.83 -0.73 -0.49; Al 2.21 1.24 3.05"}}, "cell 4": {"energy_above_the_free_gas_eV": {"r²SCAN+rVV10": 0.1, "rev-vdW-DF2": 0.22, "PBE0-D3(BJ)": 0.19, "r²SCAN": 0.4}, "r²SCAN+rVV10": {"zero-point_energy_above_the_free_gas's_eV": 0.06, "gas's_wavenumbers_per_cm": [130, 190, 190, 270, 290, 2480], "gas's_bonds_Å": [1.112], "nearest_contacts_Å": "N···Al 2.24, N···O 2.58, N···O 2.58, N···O 2.61, N···O 2.70, N···O 2.70", "gas's_Bader_charge": -0.07, "from_its_centre_to_the_untouched_film's_nearest_atom_Å": 2.39, "film's_largest_move_Å": "O 0.35", "film's_strain_energy_eV": 0.25, "film's_bonds_changed": {"made": {"Al–O": 1}}, "gas's_atoms_from_its_centre_Å": "N 0.14 0.42 0.33; N -0.14 -0.42 -0.33", "film's_atoms_within_4_Å_of_that_centre": "O -0.60 1.63 -2.03; O -2.36 -1.03 0.83; Al 0.23 1.45 2.32; O -0.81 0.03 2.73; O 1.67 -1.91 -1.43; O 1.87 0.56 2.41; Si -2.18 -0.67 2.39; O -2.15 -0.36 -2.61; O 3.34 -0.57 0.27; O 1.01 2.91 1.49; Si 0.00 3.06 -1.54; Si 2.78 -2.02 -0.30; O 1.54 2.89 -1.13; Al -2.31 -2.69 0.30; Si -1.52 1.00 -3.18; O -1.37 2.62 2.21; O -0.81 -3.54 0.83; O 2.23 -2.94 0.90; Al 2.35 3.02 0.39; O -0.97 3.73 -0.40; Al 3.54 0.42 1.74"}}, "cell 5": {"energy_above_the_free_gas_eV": {"r²SCAN+rVV10": 0.5, "rev-vdW-DF2": 0.59, "PBE0-D3(BJ)": 0.6, "r²SCAN": 0.84}, "r²SCAN+rVV10": {"zero-point_energy_above_the_free_gas's_eV": 0.06, "gas's_wavenumbers_per_cm": [110, 160, 200, 240, 300, 2460], "gas's_bonds_Å": [1.114], "nearest_contacts_Å": "N···O 2.60, N···O 2.61, N···O 2.64, N···O 2.66, N···Al 2.72, N···O 2.74", "gas's_Bader_charge": -0.07, "from_its_centre_to_the_untouched_film's_nearest_atom_Å": 2.49, "film's_largest_move_Å": "O 0.66", "film's_strain_energy_eV": 0.24, "film's_bonds_changed": {"made": {"Al–O": 1}}, "gas's_atoms_from_its_centre_Å": "N 0.02 0.40 0.39; N -0.02 -0.40 -0.39", "film's_atoms_within_4_Å_of_that_centre": "O -0.04 -2.14 1.77; O 0.23 2.61 -0.96; O 1.49 0.67 -2.30; O -2.50 -0.59 -1.19; O 2.28 -1.70 0.72; O 1.32 -0.07 2.63; O -2.12 2.10 0.16; Si 1.46 -1.56 2.16; Al -1.59 -0.38 -2.61; Si 0.52 1.96 -2.38; O -2.16 0.08 2.46; O -0.95 1.36 -2.83; Si -1.05 3.24 -0.18; Al -1.74 -1.71 2.42; O 1.90 -2.15 -1.98; Al -2.96 1.34 1.44; Si 2.14 -2.80 -0.56; O -0.26 -1.14 -3.45; Al 1.64 -0.96 -3.24; O -0.26 2.23 3.11; Al -3.44 -1.75 -0.37; O -2.91 -2.36 1.21; Al 3.33 0.89 -1.96; O 3.96 0.04 -0.55"}}}, "notes_on_the_results": {"doubts": ["At cell 5's lowest site, the film has settled 0.06 eV below its first form, even with the gas taken out, so that energy counts from the settled film."]}, "run_times": ["r²SCAN+rVV10 relaxation and vibrations of the free gas, in VASP (2 atoms): 443 s on 16 vCPUs (Intel Xeon).", "single points in r²SCAN+rVV10, then rev-vdW-DF2, then r²SCAN, then PBE0-D3(BJ), in VASP, 17 runs (2 to 114 atoms): 156 to 1,816 s each on 16 vCPUs (AMD EPYC, Intel Xeon).", "r²SCAN+rVV10 relaxation of the film alone, in VASP, 12 runs (112 atoms): 148 to 668 s each on 16 vCPUs (AMD EPYC, Intel Xeon).", "the search for sites and paths with the learned potential PET-MAD-S 1.6, 5 runs (114 atoms): 4,711 to 10,503 s each on 16 vCPUs (AMD EPYC).", "r²SCAN+rVV10 relaxation of the gas at a site, in VASP, 11 runs (114 atoms): 201 to 420 s each on 16 vCPUs (AMD EPYC, Intel Xeon).", "r²SCAN+rVV10 search for the saddle at a top, in VASP, 13 runs (114 atoms): 335 to 1,675 s each on 16 vCPUs (AMD EPYC, Intel Xeon).", "r²SCAN+rVV10 relaxations from both sides of the highest top, in VASP, 5 runs (114 atoms): 1,643 to 3,281 s each on 16 vCPUs (AMD EPYC, Intel Xeon).", "single points in r²SCAN+rVV10, in VASP, 10 runs (112 atoms): 195 to 432 s each on 16 vCPUs (AMD EPYC, Intel Xeon).", "r²SCAN+rVV10 vibrations of the gas in the held film, in VASP, 10 runs (114 atoms): 406 to 897 s each on 16 vCPUs (AMD EPYC, Intel Xeon)."]}